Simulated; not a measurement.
{"formula": "ZnAlSbTe", "space_group": "R3m", "property": "surface energy and band edges", "of": {"face": "(1 0 -1 1)", "terminations": ["Te, with Al at 0.46 Å beneath it as cut", "Zn, with Sb at 0.45 Å beneath it as cut"]}, "method": {"name": "r²SCAN+rVV10 on a slab, with HSE06 for the band edges that are marked so", "program": "dft", "known_error": "We haven't tested such a face's values against measurement."}, "notes": ["The cut breaks 6.4 Zn–Te (2.67 Å) and 3.2 Al–Sb (2.64 Å) bonds per nm², for the two new faces together.", "The slab's two sides differ, so its energy and stress are their means, and any pair of numbers is in the order of the terminations.", "The slab is bare and stoichiometric. A learned potential (PET-OMat) chose its cut and starting positions, from which r²SCAN+rVV10 relaxed it, with its middle held. A reconstruction may have been missed.", "The remaining notes are on the crystal's structure and ground state.", "The gap in r²SCAN+rVV10 is typically 20 to 30% too narrow, by our tests.", "With spin–orbit coupling a gap in r²SCAN+rVV10 is usually too narrow, so it needn't be nearer the real one than the gap without."], "caution": "Some of these results are doubtful; see the notes after them.", "structure": {"cell": {"a": 4.33, "c": 21.197}, "sites": [["Zn", "3a", 0, 0, 0], ["Al", "3a", 0, 0, 0.4969], ["Sb", "3a", 0, 0, 0.1229], ["Te", "3a", 0, 0, 0.6225]], "relaxed_in": "r²SCAN+rVV10", "starting_structure": "a calculated one from the Alexandria database", "slab": {"atoms": 24, "thickness_A": 22.2, "surface_cell": {"a": 4.33, "b": 7.5, "gamma": 106.8}}}, "values": {"mean_surface_energy_J_per_m2": 0.8, "ionisation_energy_eV": null, "electron_affinity_eV": null, "mean_tensile_surface_stress_averaged_over_directions_N_per_m": 0.2, "outer_atoms_move_out_from_slab_middle_A": [{"Te": 0.17}, {"Zn": -0.97}]}, "ground_state": {"method": "r²SCAN+rVV10", "program": "dft", "energy_above_hull_meV_per_atom": 9, "magnetic_order": "none"}, "notes_on_the_results": {"notes": ["Once relaxed, the slab seems to have an electric field inside, which tilts its levels from one face to the other. So its levels are unreliable, and aren't given as values.", "Relaxing moves Zn atoms by up to 1.1 Å, so the values are of a face that has rearranged, and may no longer end as it was cut.", "The slab has a gap of at most 0.2 eV, because its faces have states of their own or charge passes between them. Moments or a larger reconstruction could widen the gap and lower the energy.", "The values leave out spin–orbit coupling, which takes the crystal's gap from 1.63 to 1.41 eV, and can move both band edges."]}, "run_times": {"this_property": ["The learned potential PET-OMat, first guess at the structure, which DFT may not use (4 atoms): 11 s on 4 vCPUs (Intel Xeon).", "The learned potential PET-OMat, screening and relaxations of candidate slabs, 3 runs (at most 128 atoms): from 25 s (1 face) to 2.2 min (12 faces) on 16 vCPUs (AMD EPYC), summing to 3.1 min.", "r²SCAN+rVV10 relaxation in a fixed cell, 4 runs (cell with vacuum): from 33 s (16 atoms, 12 k-points, 5 steps) to 84 s (28 atoms, 9 k-points, 4 steps) on 4 vCPUs, summing to 4.0 min.", "r²SCAN+rVV10 relaxation in a fixed cell, 4 runs (cell with vacuum): from 36 s (16 atoms, 45 k-points, 6 steps) to 65 s (24 atoms, 45 k-points, 5 steps) on 16 vCPUs (AMD EPYC), summing to 3.3 min.", "r²SCAN+rVV10 single point, 13 runs: from 8 s (4 atoms, 108 k-points) to 7.2 min (24 atoms, 104 k-points, cell with vacuum) on 4 vCPUs, summing to 16 min.", "r²SCAN+rVV10 single point, 6 runs (cell with vacuum): from 27 s (24 atoms, 15 k-points) to 2.1 min (24 atoms, 104 k-points) on 16 vCPUs (AMD EPYC), summing to 6.7 min.", "r²SCAN+rVV10 single point with band energies, 2 runs (cell with vacuum): 64 s (40 atoms, 9 k-points, bands at 20 k-points) and 2.5 min (24 atoms, 104 k-points, bands at 35 k-points) on 16 vCPUs (AMD EPYC).", "r²SCAN+rVV10 single point with band energies, 2 runs (4 atoms, bands at 1 k-point): 3 s (108 k-points) and 4 s (64 k-points) on 4 vCPUs.", "HSE06 single point (4 atoms, 108 k-points): 10 s on 16 vCPUs (AMD EPYC).", "HSE06 single point, 3 runs (cell with vacuum): from 5.7 min (28 atoms, 4 k-points) to 7.9 min (16 atoms, 15 k-points) on 16 vCPUs (AMD EPYC), summing to 20 min.", "Together these used 11 vCPU-hours.", "These runs were for 3 cuts of its faces together."]}}